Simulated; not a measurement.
{"formula": "NiAuO2", "space_group": "P6_3/mmc", "property": "orbital make-up of the electronic states", "method": {"name": "r²SCAN+U (U = 2.4 eV on Ni), with Löwdin's projections of the states", "program": "our DFT code", "known_error": "In our tests on eleven compounds of Cr to Ni, VASP's U, which acts on other orbitals than our DFT code's, gave the d states 1 to 9 points more of the valence edge, in one made the lowest empty state another band's, and moved the d states' centre up by up to 0.4 eV and the anion's p down by up to 0.6 in the five where those were compared, while another choice of orbitals often changes a share by 10 to 60% of itself."}, "notes": ["Our DFT code projects the states on free atoms' orbitals, made orthogonal by Löwdin's method, and our own script averages over energy, so counts and shares are approximate.", "A shell's centre is the mean energy of the middle 80% of its filled states, over all its element's atoms, and its marks are the means around their 10% and 90% points. Its count includes its share of the bonds, so a formally empty shell has one too.", "What a shell has below the lowest energy that is counted, as in the 2s bands of N, O and F, is left out, so its count can be short.", "Energies are from the Fermi level, and states are counted down to −12 eV. A shell may have gaps between its marks, so its centre is a mean and needn't be a level. Weight in a distant band can pull a mark far out, and the centre too.", "The U lowers the filled states of the shell that it acts on and raises the empty ones, so these figures depend on its size.", "Densities of states are of both spins, and are converged to about 5%, except beside narrow peaks and in dips. Those at the Fermi level are averaged over about 0.1 eV, so beside a steep edge they take in its tail.", "The rest of the states lies in shells that aren't named, such as most elements' outer s, or in no orbital, as between the atoms. Most metals' empty p shells aren't projected on, so their neighbours' counts and shares take in part of that weight.", "These states are calculated without spin–orbit coupling, which would split Au 5d.", "The remaining notes are on the crystal's structure and ground state.", "r²SCAN+U can choose the wrong magnetic order, or give one to a crystal that really has none."], "caution": "The crystal's structure or ground state is in some doubt; see the notes after the results.", "structure": {"cell": {"a": 2.981, "c": 12.027}, "sites": [["Ni", "2a", 0, 0, 0], ["Au", "2c", "1/3", "2/3", 0.25], ["O", "4f", "1/3", "2/3", 0.0837]], "relaxed_in": "r²SCAN+U (U = 2.4 eV on Ni)", "starting_structure": "a calculated one from the Materials Project"}, "values": {"filled_shells": {"Ni 3d": {"electrons_per_atom": 8.1, "centre_eV": -3.3, "lower_mark_eV": -6.1, "upper_mark_eV": -1.6}, "Au 5d": {"electrons_per_atom": 9.3, "centre_eV": -3.89, "lower_mark_eV": -6.2, "upper_mark_eV": -1.6}, "O 2p": {"electrons_per_atom": 5.0, "centre_eV": -4.13, "lower_mark_eV": -7.0, "upper_mark_eV": -1.2}}, "states_at_the_fermi_level_per_eV_per_atom": 0.52, "mean_states_per_eV_per_atom_in_ranges_from_the_fermi_level": {"−1.5 to 0 eV": 0.49, "−0.3 to 0 eV": 0.52, "0 to 0.3 eV": 0.41, "0 to 1.5 eV": 0.17}, "shares_at_the_fermi_level_percent": {"O 2p": 45, "Au 5d": 28, "Ni 3d": 17, "the rest": 10}, "states_at_the_fermi_level_per_eV_per_atom_of_its_element": {"Ni 3d": 0.36, "Au 5d": 0.57, "O 2p": 0.47}}, "ground_state": {"method": "r²SCAN+U", "program": "our DFT code", "energy_above_hull_meV_per_atom": 0, "magnetic_order": "ferromagnetic"}, "notes_on_the_results": {"notes": ["Within 1.5 eV of the Fermi level the density of states, per eV and atom and averaged over about 0.1 eV, is highest (0.79) at the lower end of that range. Within 1.5 eV of the Fermi level it is lowest (0.000) at the upper end of that range.", "The remaining notes are on the crystal's structure and ground state.", "The electrons with a U may settle in several states, and this is the lowest that a search found in this cell.", "The crystal comes out as a metal with its U, which suits insulators: a U favours moments, and an order of charges or orbitals that would open a gap can be missed."]}, "run_times": {"this_property": ["Our DFT code, r²SCAN+U single point with density of states (8 atoms, 588 k-points, 3,750-point k-mesh for the density of states, spin-polarised): 20 s on 16 vCPUs (AMD EPYC)."]}}